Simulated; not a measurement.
{"formula": "YMnCoGe2", "space_group": "I-4m2", "property": "altermagnetism and spin splitting", "method": {"name": "r²SCAN", "program": "dft", "known_error": "Its classing of a given order agreed with a second analysis for all 137 antiferromagnets in our tests, so it is as sure as the calculated order and structure."}, "notes": ["In the calculated order, spins are opposed in all of the Co–Mn pairs at 2.82 Å and in none of the Co–Co pairs at 3.99 Å. The real crystal's pattern can be another.", "The remaining notes are on the crystal's structure and ground state.", "r²SCAN puts the magnetic metals Cr, Fe and Co too low in energy beside many of their compounds, so one that has been made can seem unstable, most of all where that element is among its competing phases.", "r²SCAN can give a metal moments that are too large, or that the real one lacks, and can choose the wrong order."], "values": {"is_altermagnet": false, "largest_spin_moment_within_a_sphere_μB": 3.34}, "structure": {"cell": {"a": 3.995, "c": 10.511}, "sites": [["Y", "2a", 0, 0, 0], ["Mn", "2c", 0, 0.5, 0.25], ["Co", "2d", 0, 0.5, 0.75], ["Ge", "4e", 0, 0, 0.3799]], "relaxed_in": "r²SCAN", "starting_structure": "a calculated one from the Alexandria database"}, "ground_state": {"method": "r²SCAN", "program": "dft", "energy_above_hull_meV_per_atom": 12, "magnetic_order": "antiferromagnetic"}, "notes_on_the_results": {"notes": ["It isn't an altermagnet, since a translation takes one spin's atoms to the other's, which makes the two spins' bands the same at every k-point. None of the orders that were searched is one."]}}